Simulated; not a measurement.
{"formula": "Ba2Ag4GaSn3", "space_group": "P-4m2", "property": "orbital make-up of the electronic states", "method": {"name": "r²SCAN, with Löwdin's projections of the states", "program": "our DFT code", "known_error": "In our tests on 61 crystals, our DFT code and VASP agreed within 0.05 eV on a centre and 1 point on a share nine times in ten, but another choice of orbitals often changes a share by 10 to 60% of itself, and typically moves a centre by 0.1 eV, or by 0.3 for an early metal's d and 0.7 for a metal's p."}, "notes": ["Our DFT code projects the states on free atoms' orbitals, made orthogonal by Löwdin's method, and our own script averages over energy, so counts and shares are approximate.", "A shell's centre is the mean energy of the middle 80% of its filled states, over all its element's atoms, and its marks are the means around their 10% and 90% points. Its count includes its share of the bonds, so a formally empty shell has one too.", "Energies are from the Fermi level, and states are counted down to −12 eV, or −17 for Ba 5p, Ga 4s, Ga 4p, Sn 5s and Sn 5p. A shell may have gaps between its marks, so its centre is a mean and needn't be a level. Weight in a distant band can pull a mark far out, and the centre too.", "Densities of states are of both spins, and are converged to about 5%, except beside narrow peaks and in dips. Those at the Fermi level are averaged over about 0.1 eV, so beside a steep edge they take in its tail.", "The rest of the states lies in shells that aren't named, such as most elements' outer s, or in no orbital, as between the atoms. Most metals' empty p shells aren't projected on, so their neighbours' counts and shares take in part of that weight.", "The empty d shell of Ba is projected on for the shares, and not for the counts.", "The d shell of Ba is wide enough to take in part of the neighbours' states, so its weight at the Fermi level can be too high.", "These states are calculated without spin–orbit coupling, which would split Ba 5p and Sn 5p."], "structure": {"cell": {"a": 4.78, "c": 11.408}, "sites": [["Ba", "2g", 0, 0.5, 0.2489], ["Ag", "1a", 0, 0, 0], ["Ag", "1b", 0.5, 0.5, 0], ["Ag", "2g", 0, 0.5, 0.6258], ["Ga", "1c", 0.5, 0.5, 0.5], ["Sn", "1d", 0, 0, 0.5], ["Sn", "2g", 0, 0.5, 0.8706]], "relaxed_in": "r²SCAN", "starting_structure": "a calculated one from the Alexandria database"}, "values": {"filled_shells": {"Ba 5p": {"electrons_per_atom": 6.0, "centre_eV": -13.58, "lower_mark_eV": -13.7, "upper_mark_eV": -13.2}, "Ag 4d": {"electrons_per_atom": 9.8, "centre_eV": -4.99, "lower_mark_eV": -5.6, "upper_mark_eV": -4.2}, "Ga 4s": {"electrons_per_atom": 1.6, "centre_eV": -5.65, "lower_mark_eV": -8.0, "upper_mark_eV": -1.7}, "Ga 4p": {"electrons_per_atom": 2.3, "centre_eV": -2.31, "lower_mark_eV": -6.9, "upper_mark_eV": -0.3}, "Sn 5s": {"electrons_per_atom": 1.6, "centre_eV": -7.22, "lower_mark_eV": -8.6, "upper_mark_eV": -2.6}, "Sn 5p": {"electrons_per_atom": 3.3, "centre_eV": -2.12, "lower_mark_eV": -5.5, "upper_mark_eV": -0.3}}, "states_at_the_fermi_level_per_eV_per_atom": 0.47, "mean_states_per_eV_per_atom_in_ranges_from_the_fermi_level": {"−1.5 to 0 eV": 0.53, "−0.3 to 0 eV": 0.52, "0 to 0.3 eV": 0.45, "0 to 1.5 eV": 0.34}, "shares_at_the_fermi_level_percent": {"Sn 5p": 44, "Ba 5d": 23, "Ga 4p": 13, "Ag 4d": 7, "Sn 5s": 2, "Ga 4s": 2, "the rest": 8}, "states_at_the_fermi_level_per_eV_per_atom_of_its_element": {"Ba 5d": 0.55, "Ag 4d": 0.08, "Ga 4s": 0.1, "Ga 4p": 0.61, "Sn 5s": 0.038, "Sn 5p": 0.7}}, "ground_state": {"method": "r²SCAN", "program": "our DFT code", "energy_above_hull_meV_per_atom": 46, "magnetic_order": "none"}, "notes_on_the_results": {"notes": ["Within 1.5 eV of the Fermi level the density of states, per eV and atom and averaged over about 0.1 eV, is highest (0.65) at −0.80 eV. It stays above half of that from −1.93 to +0.88 eV, which reaches beyond those 1.5 eV. Within 1.5 eV of the Fermi level it is lowest (0.16) at +1.35 eV."]}, "run_times": {"this_property": ["Our DFT code, r²SCAN single point with density of states, 2 runs (10 atoms, 192 k-points, 1,176-point k-mesh for the density of states): 40 to 42 s each on 16 vCPUs (AMD EPYC).", "Of these, the runs added for the analysis of the shells (methods run: r²SCAN) used 11 vCPU-minutes.", "Of these, the runs added for the analysis of the Fermi level (methods run: r²SCAN) used 11 vCPU-minutes.", "A calculation may also rest on runs that weren't added for it."]}}